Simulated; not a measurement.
{"formula": "LiGeSe2", "space_group": "P-1", "property": "point defect", "of": {"defect": "P on Se's site", "site": ["Se", "2i", 0.2945, 0.7849, 0.3965]}, "method": {"name": "HSE06 supercell at one k-point, with the atoms held where r²SCAN left them after a search in PBEsol, and corrected for its size", "program": "VASP 6.6.1, with our DFT code for the band gap and the permittivities, and pydefect 0.10.1 for the correction", "known_error": "Only two deep acceptors' levels were checked, which were 0.06 and 0.13 eV deeper than measured; it binds localised holes less deeply than our study in r²SCAN, by up to 2 eV in the widest gaps."}, "notes": ["Only the nearest neighbours are listed, so longer bonds may be left out.", "The remaining notes are on the crystal's structure and ground state.", "The gap in r²SCAN is typically 20 to 30% too narrow, by our tests."], "caution": "Some of these results are doubtful; see the notes after them.", "structure": {"cell": {"a": 6.873, "b": 8.739, "c": 10.722, "alpha": 74.21, "beta": 76.09, "gamma": 68.93}, "sites": [["Li", "1a", 0, 0, 0], ["Li", "1f", 0.5, 0, 0.5], ["Li", "2i", 0.0093, 0.3525, 0.6913], ["Li", "2i", 0.4697, 0.3136, 0.176], ["Ge", "2i", 0.0405, 0.0275, 0.2948], ["Ge", "2i", 0.0521, 0.742, 0.5962], ["Ge", "2i", 0.0674, 0.616, 0.947], ["Se", "2i", 0.231, 0.3289, 0.4197], ["Se", "2i", 0.2391, 0.1417, 0.0957], ["Se", "2i", 0.2438, 0.0181, 0.7482], ["Se", "2i", 0.2605, 0.6643, 0.0712], ["Se", "2i", 0.2735, 0.5305, 0.7441], ["Se", "2i", 0.2945, 0.7849, 0.3965]], "relaxed_in": "r²SCAN", "starting_structure": "a measured one from the Crystallography Open Database"}, "values": {"host_band_gap_eV": 2.06, "stable_charges": [0, -1], "transition_levels": [{"charges": "0/-1", "above_valence_band_eV": 0.7, "below_conduction_band_eV": 1.36}]}, "ground_state": {"method": "r²SCAN", "program": "our DFT code", "energy_above_hull_meV_per_atom": 0, "magnetic_order": "none"}, "notes_on_the_results": {"notes": ["Charges from +1 to −1 were calculated, in a supercell of 72 atoms whose images lie 11.8 Å apart. There, at one mean-value k-point, away from Γ, VASP relaxed eleven defect structures with PBEsol, and then, with r²SCAN, the best at each charge that the defect held. A relaxation stops, often at its first step in the second functional, once it is predicted to gain under 4 meV more in the first or 8 meV in the second, and that gain is counted. One that runs out of steps may have up to 50 meV left. The size correction (after Kumagai and Oba) uses a static permittivity of 11 to 22 by axis. Of three sites it is on the one that is lowest at a charge of −1, by 0.95 and 0.97 eV in PBEsol. Its other charges were started only there, and on another site its levels may differ. Of the six sites that Se has, only three were calculated.", "VASP then ran HSE06 on four of the defect's structures and on the perfect cell, with the atoms held. Those are the states that were stable in r²SCAN or might become so, and the hybrid hasn't tested any other charge. The valence-band top is the perfect cell's highest level, moved by r²SCAN's step from its k-point to the true top, and the gap of 2.1 eV is HSE06's by our DFT code.", "As the Fermi level rises through the gap, the defect's charge goes from 0 to −1. (0/−1) lies 0.70 eV above the valence-band top and 1.36 eV below the conduction-band bottom. No positive state was found to be stable in the gap (though the crossing (+1/0) lies only 0.04 eV inside the valence band).", "Counting from the valence-band top, the study from r²SCAN's energies, in the same gap, has (+1/0) unsettled at 0.07 eV; (0/−1) at 0.78 eV. That study's energy at a charge of 0 isn't plain r²SCAN's, whose self-interaction tends to spread a carrier. The trapped hole's energy is taken from its orbital, as calculated in the same structure without that carrier. Not all of that study's levels are settled.", "At a charge of −1, it has 2 Ge at 2.29 Å, where Se had 2 Ge at 2.40 Å. At a charge of 0, with one unpaired electron and 58% of the atoms' spin on one P, it has 2 Ge at 2.30 Å, where Se had 2 Ge at 2.40 Å.", "With self-interaction taken out, the study in r²SCAN traps a hole 0.78 eV from the valence-band top, at a charge of 0. Methods can differ by half an eV or more on such a carrier, even on one structure."]}, "run_times": {"this_property": ["Our DFT code, r²SCAN single point (24 atoms, 18 k-points): 18 s on 4 vCPUs (AMD EPYC).", "Our DFT code, HSE06 single point with band energies (24 atoms, 18 k-points, bands at 4 k-points): 3.5 min on 32 vCPUs (AMD EPYC).", "Our DFT code, r²SCAN single point with band energies (24 atoms, 48 k-points, bands at 4 k-points): 17 s on 16 vCPUs (AMD EPYC).", "Our DFT code, r²SCAN DFPT Γ-point phonons, permittivity and Born charges with their ground state (24 atoms, 30 k-points, further k-points of its own for the field's response): 5.2 min on 16 vCPUs (AMD EPYC).", "Our DFT code, r²SCAN DFPT Γ-point phonons with their ground state (24 atoms, 120 k-points): 8.8 min on 16 vCPUs (AMD EPYC).", "pydefect, finite-size charge corrections, 40 runs: 2 to 5 s each on 4 vCPUs (AMD EPYC), summing to 2.4 min.", "Its runs, timed or not, include those on the perfect crystal, and the semilocal search for the defect's structures."]}}